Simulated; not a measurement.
{"material": "amorphous Ga₇₄Zn₂₆ oxide", "family": "amorphous oxide semiconductors", "design": {"base": "Ga", "second": "Zn", "second_percent": 26, "third": null, "third_percent": 0, "fourth": null, "fourth_percent": 0}, "nominal_atomic_percent": {"Ga": 31.22, "O": 57.81, "Zn": 10.97}, "method": "One cell of this glass, which learned potentials quenched from the melt and DFT then relaxed. One cell's values scatter about the glass's. Springs kept the hot anions from pairing. So fast a quench leaves more disorder than a real glass has, and the composition may really crystallise or unmix. VASP then calculated the cells in r²SCAN+rVV10 at one k-point, without spin. A cell counts as relaxed if no force is over 0.15 eV/Å. A learned potential proposes how the ions follow a strain or a field, and directions in which it slides are pinned. That can leave one cell's modulus a fifth too high. The moduli are Voigt's averages, an upper bound. Neighbours are counted within 1.32 times the cation's usual distance to its three nearest anions, and their means are over the cations. The mean bond length averages each kind of bond's median. The formation energy is from the elements' crystals and molecules, whose runs had their own cutoff and k-meshes, with no correction. The electrons' responses are plain r²SCAN's. The spectrum is of independent electrons on a finer mesh, with the empty bands raised by HSE06's shift. Tauc's line is fitted where α is 30,000 to 200,000 per cm, and no gap is given where it ends well below the cells' lowest transitions. The index is at 633 nm, from ε∞ in a finite field, with that spectrum's dispersion.", "check_against_measurements": {"summary": "Against measurements on dense films and bulk glasses of oxides and oxynitrides, this method's mean error, and its root-mean-square error in a change, were: density 1% low and 5% (45 cases); Young's modulus 18% low and 21% (29 cases); index 1% high and 3% (34 cases); dielectric constant κ 3% low and 37% (76 cases); Tauc gap 13% low and 23% (31 cases, and 1 with no value). Over amorphous materials of all sorts, they were 1% high and 2% for 50 bond lengths, and 1% high and 13% for 53 coordination numbers. No formation energy or thermal conductivity was compared.", "properties": {"density": {"bar": "met", "least_change_taken_as_resolved": "12%"}, "Young's modulus": {"bar": "missed, with an error in a change of 21% (23% among films), against a bar of 11% and 64% for predicting no change", "least_change_taken_as_resolved": "26%"}, "refractive index": {"bar": "missed, with an error in a change of 4.1% among films, against a bar of 3.5% and 19% for predicting no change", "least_change_taken_as_resolved": "7%"}, "dielectric constant κ": {"bar": "missed, with an error in a change of 37% (45% among films), against a bar of 15% and 90% for predicting no change", "least_change_taken_as_resolved": "57%"}, "mean bond length": {"bar": "missed, with an error in a change of 2.7% among films, against a bar of 2% and 22% for predicting no change", "least_change_taken_as_resolved": "4%"}, "mean coordination number": {"bar": "missed, with an error in a change of 13% (15% among films), against a bar of 10% and 69% for predicting no change", "least_change_taken_as_resolved": "17%"}}}, "atoms_in_the_cell": {"Ga": 32, "O": 59, "Zn": 11}, "density_g_per_cm3": 5.288, "youngs_modulus_gpa": 109.255, "mean_coordination": 4.372, "mean_bond_length_angstrom": 1.901, "formation_energy_ev_per_atom": -1.906, "static_dielectric_constant": 12.063, "refractive_index": 1.916, "bulk_modulus_gpa": 96.898, "shear_modulus_gpa": 41.634, "electronic_dielectric_constant": 3.549, "hse06_gap_between_levels_at_gamma_ev": 3.31, "failures": [], "structure_from_the_learned_potential": {"cubic_cell_side_angstrom": 10.726, "positions_angstrom": {"Ga": [[2.538, 9.621, 5.639], [7.179, 5.913, 6.264], [5.873, 8.294, 0.778], [0.405, 8.537, 3.162], [1.018, 2.76, 8.691], [2.467, 7.695, 0.559], [8.679, 2.006, 9.763], [10.336, 6.752, 5.933], [8.641, 9.756, 1.319], [8.499, 9.614, 6.523], [4.786, 4.735, 7.381], [0.925, 8.336, 8.542], [9.209, 4.774, 8.324], [2.473, 6.66, 6.348], [6.422, 5.815, 2.823], [4.476, 7.665, 8.34], [10.254, 1.797, 1.506], [4.321, 2.872, 9.873], [9.107, 3.263, 4.034], [6.102, 0.855, 0.794], [3.768, 10.256, 9.787], [6.342, 5.589, 10.017], [0.425, 5.451, 3.101], [0.384, 0.606, 7.101], [6.405, 10.538, 8.538], [3.411, 4.801, 3.828], [3.631, 9.369, 2.933], [1.182, 3.65, 5.625], [5.659, 0.135, 5.245], [7.954, 1.923, 6.863], [3.587, 1.565, 7.367], [6.265, 3.392, 4.492]], "O": [[5.352, 7.169, 10.04], [7.182, 0.901, 9.886], [2.626, 3.275, 4.546], [10.724, 6.932, 4.071], [0.179, 4.471, 8.956], [6.703, 5.194, 1.034], [6.511, 7.624, 2.398], [7.902, 2.483, 5.15], [8.974, 5.526, 6.619], [0.334, 2.612, 6.832], [2.363, 10.725, 0.07], [4.503, 1.229, 8.976], [3.804, 0.416, 5.922], [3.522, 8.286, 6.535], [5.162, 4.517, 3.369], [8.832, 2.742, 0.699], [5.191, 10.023, 0.351], [7.317, 0.211, 2.003], [1.103, 5.39, 6.217], [6.731, 6.698, 4.661], [2.524, 3.445, 9.82], [10.156, 5.291, 1.562], [7.752, 8.622, 0.219], [5.352, 4.258, 9.172], [4.879, 9.332, 4.328], [1.955, 1.165, 8.127], [4.861, 9.498, 8.473], [10.446, 1.692, 9.456], [7.389, 10.049, 4.981], [2.635, 8.366, 9.465], [4.758, 2.153, 0.804], [3.901, 8.125, 1.599], [0.13, 9.938, 8.421], [7.731, 4.326, 3.36], [7.62, 9.19, 8.074], [0.98, 7.772, 6.785], [3.289, 0.413, 2.819], [10.317, 7.349, 9.339], [1.201, 2.505, 1.445], [2.169, 5.257, 2.578], [8.989, 8.054, 5.765], [9.626, 1.704, 3.234], [5.481, 1.743, 4.278], [5.756, 6.568, 7.307], [8.02, 5.853, 9.272], [10.655, 4.108, 4.263], [1.034, 10.582, 5.604], [9.34, 9.177, 2.997], [1.886, 6.018, 0.025], [10.046, 0.085, 0.829], [3.378, 6.046, 7.944], [3.582, 3.365, 7.131], [3.666, 6.124, 5.048], [0.837, 8.095, 1.409], [8.284, 3.089, 8.272], [9.214, 0.564, 6.801], [6.204, 4.283, 6.169], [2.112, 8.817, 3.923], [6.404, 0.867, 6.975]], "Zn": [[10.642, 6.632, 0.314], [0.604, 0.032, 10.09], [4.983, 7.577, 5.175], [3.489, 1.63, 4.227], [8.293, 0.457, 3.718], [1.977, 5.29, 8.983], [8.424, 4.475, 1.349], [8.436, 7.883, 9.274], [1.727, 4.246, 0.881], [2.798, 1.407, 1.301], [7.808, 8.254, 3.973]]}}, "structure_relaxed_by_dft": {"cubic_cell_side_angstrom": 10.694, "positions_angstrom": {"Ga": [[2.5, 9.58, 5.629], [7.185, 5.897, 6.251], [5.845, 8.274, 0.769], [0.4, 8.534, 3.158], [1.037, 2.735, 8.684], [2.446, 7.686, 0.552], [8.655, 1.996, 9.744], [10.31, 6.724, 5.915], [8.6, 9.723, 1.33], [8.469, 9.587, 6.529], [4.765, 4.721, 7.326], [0.916, 8.315, 8.496], [9.201, 4.76, 8.298], [2.479, 6.647, 6.323], [6.417, 5.804, 2.814], [4.468, 7.65, 8.298], [10.244, 1.784, 1.507], [4.324, 2.873, 9.856], [9.104, 3.252, 4.027], [6.082, 0.868, 0.828], [3.73, 10.226, 9.754], [6.322, 5.581, 9.97], [0.425, 5.449, 3.081], [0.363, 0.613, 7.078], [6.35, 10.54, 8.53], [3.411, 4.779, 3.801], [3.634, 9.325, 2.921], [1.2, 3.641, 5.625], [5.639, 0.131, 5.221], [7.896, 1.942, 6.85], [3.586, 1.551, 7.34], [6.259, 3.376, 4.457]], "O": [[5.325, 7.155, 9.996], [7.154, 0.906, 9.881], [2.61, 3.255, 4.503], [10.677, 6.925, 4.057], [0.19, 4.447, 8.949], [6.678, 5.183, 1.02], [6.503, 7.616, 2.387], [7.885, 2.455, 5.118], [8.973, 5.458, 6.571], [0.344, 2.599, 6.83], [2.336, 10.677, 0.095], [4.501, 1.23, 8.958], [3.779, 0.397, 5.894], [3.534, 8.266, 6.508], [5.154, 4.49, 3.334], [8.797, 2.717, 0.724], [5.173, 10.007, 0.346], [7.293, 0.212, 2.037], [1.104, 5.379, 6.237], [6.728, 6.657, 4.636], [2.525, 3.432, 9.793], [10.121, 5.276, 1.545], [7.729, 8.587, 0.215], [5.339, 4.247, 9.122], [4.9, 9.291, 4.296], [1.961, 1.116, 8.111], [4.824, 9.482, 8.434], [10.427, 1.682, 9.457], [7.371, 10.012, 4.989], [2.614, 8.354, 9.421], [4.736, 2.171, 0.833], [3.901, 8.078, 1.586], [0.077, 9.901, 8.383], [7.724, 4.322, 3.352], [7.562, 9.183, 8.069], [0.995, 7.792, 6.721], [3.274, 0.399, 2.804], [10.278, 7.301, 9.265], [1.213, 2.52, 1.456], [2.177, 5.277, 2.553], [8.93, 7.996, 5.805], [9.649, 1.687, 3.249], [5.461, 1.729, 4.244], [5.747, 6.56, 7.265], [7.991, 5.848, 9.209], [10.642, 4.118, 4.266], [0.998, 10.554, 5.566], [9.301, 9.174, 3.025], [1.875, 6.011, 0.008], [10.019, 0.067, 0.841], [3.373, 6.03, 7.919], [3.533, 3.356, 7.088], [3.688, 6.073, 5.053], [0.814, 8.086, 1.397], [8.252, 3.092, 8.264], [9.165, 0.584, 6.798], [6.2, 4.253, 6.15], [2.116, 8.766, 3.919], [6.342, 0.894, 6.954]], "Zn": [[10.592, 6.612, 0.289], [0.585, 10.691, 10.063], [4.993, 7.55, 5.167], [3.472, 1.613, 4.213], [8.311, 0.445, 3.741], [1.97, 5.275, 8.941], [8.393, 4.454, 1.342], [8.4, 7.868, 9.226], [1.733, 4.251, 0.87], [2.791, 1.414, 1.298], [7.764, 8.234, 3.966]]}}, "run_times": ["melt and quench on the learned potential PET-MAD-S 1.6 (with VASP's single points, to correct its pressure), 6 runs (97 to 102 atoms): 2,151 to 3,195 s each on 16 vCPUs (AMD EPYC, Intel Xeon).", "r²SCAN+rVV10 relaxation in VASP, 6 runs (97 to 102 atoms): 678 to 2,636 s each on 16 vCPUs (AMD EPYC, Intel Xeon).", "r²SCAN response to a field in VASP, 4 runs (97 to 102 atoms): 1,356 to 3,371 s each on 16 vCPUs (AMD EPYC, Intel Xeon).", "r²SCAN+rVV10 force constants in VASP, 4 runs (97 to 102 atoms): 1,301 to 1,741 s each on 16 vCPUs (AMD EPYC, Intel Xeon).", "r²SCAN+rVV10 elastic constants in VASP, 6 runs (97 to 102 atoms): 2,141 to 3,279 s each on 16 vCPUs (AMD EPYC, Intel Xeon).", "HSE06 levels in VASP, 4 runs (97 to 102 atoms): 221 to 534 s each on 16 vCPUs (AMD EPYC, Intel Xeon).", "r²SCAN optical spectrum in VASP, 4 runs (97 to 102 atoms): 1,956 to 2,727 s each on 16 vCPUs (AMD EPYC)."]}